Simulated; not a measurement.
{"formula": "MgNiSn2", "space_group": "Cmmm", "property": "orbital make-up of the electronic states", "method": {"name": "r²SCAN, with Löwdin's projections of the states", "program": "our DFT code", "known_error": "In our tests on 61 crystals, our DFT code and VASP agreed within 0.05 eV on a centre and 1 point on a share nine times in ten, but another choice of orbitals often changes a share by 10 to 60% of itself, and typically moves a centre by 0.1 eV, or by 0.3 for an early metal's d and 0.7 for a metal's p."}, "notes": ["Our DFT code projects the states on free atoms' orbitals, made orthogonal by Löwdin's method, and our own script averages over energy, so counts and shares are approximate.", "A shell's centre is the mean energy of the middle 80% of its filled states, over all its element's atoms, and its marks are the means around their 10% and 90% points. Its count includes its share of the bonds, so a formally empty shell has one too.", "Energies are from the Fermi level, and states are counted down to −12 eV, or −17 for Sn 5s and Sn 5p. A shell may have gaps between its marks, so its centre is a mean and needn't be a level. Weight in a distant band can pull a mark far out, and the centre too.", "Densities of states are of both spins, and are converged to about 5%, except beside narrow peaks and in dips. Those at the Fermi level are averaged over about 0.1 eV, so beside a steep edge they take in its tail.", "The rest of the states lies in shells that aren't named, such as most elements' outer s, or in no orbital, as between the atoms. Most metals' empty p shells aren't projected on, so their neighbours' counts and shares take in part of that weight.", "These states are calculated without spin–orbit coupling, which would split Sn 5p.", "The remaining notes are on the crystal's structure and ground state.", "r²SCAN puts grey tin, the reference for Sn, about 0.1 eV per atom too far below white tin, the metal (against the real difference in Mehl et al., arXiv:2010.07168). So a metal's formation energy can be about 0.1 eV too high for each Sn atom, as our fit to measured intermetallics also finds, with a wide scatter. That changes its energy above the hull only where elemental Sn is a competing phase."], "values": {"filled_shells": {"Ni 3d": {"electrons_per_atom": 9.0, "centre_eV": -2.08, "lower_mark_eV": -3.1, "upper_mark_eV": -1.1}, "Sn 5s": {"electrons_per_atom": 1.5, "centre_eV": -7.76, "lower_mark_eV": -10.3, "upper_mark_eV": -3.2}, "Sn 5p": {"electrons_per_atom": 2.9, "centre_eV": -3.41, "lower_mark_eV": -7.6, "upper_mark_eV": -0.9}}, "states_at_the_fermi_level_per_eV_per_atom": 0.32, "mean_states_per_eV_per_atom_in_ranges_from_the_fermi_level": {"−1.5 to 0 eV": 0.53, "−0.3 to 0 eV": 0.35, "0 to 0.3 eV": 0.29, "0 to 1.5 eV": 0.37}, "shares_at_the_fermi_level_percent": {"Sn 5p": 42, "Ni 3d": 21, "Sn 5s": 10, "the rest": 27}, "states_at_the_fermi_level_per_eV_per_atom_of_its_element": {"Ni 3d": 0.27, "Sn 5s": 0.061, "Sn 5p": 0.27}}, "structure": {"cell": {"a": 4.582, "b": 11.903, "c": 3.102}, "sites": [["Mg", "2a", 0, 0, 0], ["Ni", "2c", 0.5, 0, 0.5], ["Sn", "4i", 0, 0.327, 0]], "relaxed_in": "r²SCAN", "starting_structure": "a calculated one from the Alexandria database"}, "ground_state": {"method": "r²SCAN", "program": "our DFT code", "energy_above_hull_meV_per_atom": 87, "magnetic_order": "none"}, "notes_on_the_results": {"notes": ["Within 1.5 eV of the Fermi level the density of states, per eV and atom and averaged over about 0.1 eV, is highest (1.13) at the lower end of that range. Within 1.5 eV of the Fermi level it is lowest (0.29) at +0.40 eV.", "The remaining notes are on the crystal's structure and ground state.", "The crystal's relaxation began in space group Cmcm with 8 atoms in the primitive cell, and ended within 0.03 Å of the higher symmetry of space group Cmmm."]}, "run_times": {"this_property": ["Our DFT code, r²SCAN single point with density of states (4 atoms, 704 k-points, 4,725-point k-mesh for the density of states): 19 s on 16 vCPUs (Intel Xeon)."]}}